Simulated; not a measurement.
{"material": "Fm-3m HfN(100) on P6₃/mmc La(0001)", "family": "joints between two conductors", "design": {"substrate": "La", "film": "HfN", "fit": 1}, "method": "One abrupt interface between two stoichiometric slabs in vacuum, at 0 K, with the film strained to the substrate. Indices are on the axes of each space group's standard setting. Each crystal was relaxed beforehand in r²SCAN+rVV10 in VASP. The learned potential PET-MAD ranked its faces and endings, and with D3 chose the arrangement, and but for magnetic metals and some other magnets set the film's thinning and inner displacements and each slab's far face, which DFT holds as they are. r²SCAN+rVV10 in our DFT code (PAW, 480 eV, dipole correction) relaxed up to 6 Å on each side of the interface, and the same atoms of each slab alone, for up to three pairs of endings. The values are those of the pair with the highest work of separation less the cost of its two cuts, which is the potential's less what the bare slabs gain in DFT.", "check_against_measurements": {"summary": "The works were compared with published values for 30 pairs. The 6 pairs of solid elements, whose values rest on estimated surface energies, were 0.27 J/m² off (root mean square), but the 24 of a metal on a carbide, nitride or boride, mostly measured as liquid drops and then raised by 28% (the median by which the solid metals' calculated surface energies exceed their liquids' measured surface tensions), were 1.3 J/m² too high on average, and their differences hardly beat predicting none (1.15 against 1.26 J/m²). The work functions of 41 faces, nearly all of elements, were 0.31 eV off, and 0.11 eV too low on average. Works between other compounds, and the distance, are unchecked. About a fifth of the library was added after this comparison: most of its magnets, ordered alloys and semimetals, every crystal of over 24 atoms, and those with Pr, Nd or a noble gas.", "properties": {"work of separation": {"bar": "missed, with an error in a change of 1.18 J/m², against a bar of 0.45 and 1.44 for predicting no change", "least_change_taken_as_resolved": "1.45 J/m²"}, "contact potential": {"bar": "missed, with an error in a change of 0.41 eV, against a bar of 0.30 and 0.82 for predicting no change", "least_change_taken_as_resolved": "0.45 eV"}}}, "warnings": ["Nothing tests how far the two crystals would react in time, or whether this interface could be grown. Other faces, endings or oxygen contents can give very different values."], "substrate": {"formula": "La", "space_group": "P6_3/mmc", "lattice_lengths_A": [3.75, 3.75, 11.956], "face": "(0001)", "cells_in_the_ending": 1, "outer_planes_before_relaxing": "La, La at 3.0 Å", "bare_work_function_eV": 3.35}, "film": {"formula": "HfN", "space_group": "Fm-3m", "lattice_lengths_A": [4.514, 4.514, 4.514], "face": "(100)", "cells_in_the_ending": 1, "outer_planes_before_relaxing": "HfN, HfN at 2.3 Å", "on_the_relaxed_bare_face": "each element's outermost atom lies at a depth of 0.0 Å for N and 0.2 Å for Hf", "note": "The lattice lengths are the unstrained crystal's, and the bare levels the strained film's.", "bare_work_function_eV": 2.19}, "fit": "6 cells of HfN(100) on 5 of La(0001), with [01-1] along [1-100], in 60.9 Å² and 92 atoms; the film is strained by +1.8% and −2.1% in the plane and +0.2% along its normal", "values": {"work_of_separation_J_per_m2": 2.03, "shortest_distance_across_A": 2.75, "contact_potential_eV": -1.16}, "standard_errors": {}, "definitions": {"work_of_separation_J_per_m2": "The energy to part the interface into two relaxed slabs, with the film still strained.", "shortest_distance_across_A": "The shortest distance between an atom of the substrate and one of the film.", "contact_potential_eV": "The film's work function less the substrate's, on the bare faces that join."}, "search": ["the learned potential PET-MAD, with D3's dispersion, relaxed 32 placings, and has a work of separation of 1.92 J/m² for this one", "La ends, before relaxing and in one cell of its face, in La, La at 3.0 Å", "HfN ends, before relaxing and in one cell of its face, in HfN, HfN at 2.3 Å"], "other_endings": [], "bonding": "shortest distance across 2.75 Å (N–La, the film's atom first); contacts within 1.17 times their covalent radii and 0.7 Å of both atoms' shortest: N–La 8.2 per nm² at 2.75–2.85 Å, Hf–La 13.1 per nm² at 3.28–3.46 Å", "structure": {"cell_A": [[0.0, 6.496, 0.0], [-9.376, -3.248, 0.0], [0.0, 0.0, 36.0]], "symbols": "La La La La La La La La La La La La La La La La La La La La Hf N Hf N Hf N Hf N Hf N Hf N Hf N Hf N Hf N Hf N Hf N Hf N Hf N Hf N Hf N Hf N Hf N Hf N Hf N Hf N Hf N Hf N Hf N Hf N Hf N Hf N Hf N Hf N Hf N Hf N Hf N Hf N Hf N Hf N Hf N Hf N", "substrate_atoms": 20, "positions_from_the_learned_potential_A": [[-7.5, 2.16, 6.55], [-7.49, -0.01, 9.32], [-5.7, 0.58, 12.16], [-7.51, -0.81, 15.31], [-3.75, 2.16, 6.55], [-3.74, -0.01, 9.32], [-2.1, 0.73, 12.47], [-4.26, -0.89, 15.31], [-5.62, -1.09, 6.55], [-5.61, 3.24, 9.32], [-3.51, 3.97, 12.47], [-5.11, 2.33, 15.35], [-9.37, -1.09, 6.55], [-9.36, 3.24, 9.32], [-7.49, -2.51, 12.56], [-0.52, 5.56, 15.35], [-1.87, 5.41, 6.55], [-1.86, 3.24, 9.32], [-9.31, 0.59, 12.15], [-1.35, 2.38, 15.31], [-1.25, 2.36, 29.25], [-9.06, -2.51, 29.45], [-9.06, -2.51, 27.09], [-1.25, 2.36, 27.11], [-1.25, 2.36, 24.84], [-9.07, -2.51, 24.84], [-9.07, -2.51, 22.58], [-1.25, 2.36, 22.6], [-1.26, 2.36, 20.34], [-9.06, -2.51, 20.29], [-9.05, -2.49, 18.1], [-1.27, 2.36, 18.1], [-1.25, 5.61, 29.25], [-9.06, 0.74, 29.45], [-9.06, 0.74, 27.09], [-1.25, 5.61, 27.11], [-1.25, 5.61, 24.84], [-9.07, 0.74, 24.84], [-9.07, 0.74, 22.58], [-1.25, 5.61, 22.6], [-1.25, 5.61, 20.34], [-9.07, 0.73, 20.3], [-9.06, 0.71, 18.09], [-1.21, 5.61, 18.09], [-4.37, 2.36, 29.25], [-2.81, 0.74, 29.45], [-2.81, 0.74, 27.09], [-4.37, 2.36, 27.11], [-4.38, 2.36, 24.84], [-2.82, 0.74, 24.84], [-2.81, 0.74, 22.58], [-4.38, 2.36, 22.6], [-4.38, 2.36, 20.34], [-2.81, 0.73, 20.26], [-2.81, 0.74, 18.02], [-4.41, 2.36, 18.09], [-4.37, -0.89, 29.25], [-2.81, 3.99, 29.45], [-2.81, 3.99, 27.09], [-4.37, -0.89, 27.11], [-4.38, -0.88, 24.84], [-2.82, 3.99, 24.84], [-2.81, 3.98, 22.58], [-4.37, -0.89, 22.6], [-4.37, -0.89, 20.34], [-2.81, 3.98, 20.26], [-2.81, 3.98, 18.02], [-4.35, -0.89, 18.09], [-7.5, 2.36, 29.25], [-5.93, 0.74, 29.45], [-5.94, 0.74, 27.09], [-7.5, 2.36, 27.11], [-7.5, 2.36, 24.84], [-5.94, 0.74, 24.84], [-5.94, 0.74, 22.58], [-7.5, 2.36, 22.61], [-7.5, 2.36, 20.36], [-5.93, 0.73, 20.3], [-5.94, 0.71, 18.09], [-7.5, 2.36, 18.1], [-7.5, -0.89, 29.25], [-5.93, 3.99, 29.45], [-5.94, 3.99, 27.09], [-7.5, -0.89, 27.11], [-7.5, -0.88, 24.84], [-5.94, 3.99, 24.84], [-5.94, 3.98, 22.58], [-7.5, -0.89, 22.61], [-7.5, -0.88, 20.35], [-5.94, 3.99, 20.29], [-5.94, 4.0, 18.1], [-7.5, -0.89, 18.08]], "relaxed_positions_A": [[-7.5, 2.16, 6.55], [-7.49, -0.01, 9.32], [-5.61, 1.23, 12.23], [-7.5, -0.32, 15.46], [-3.75, 2.16, 6.55], [-3.74, -0.01, 9.32], [-1.89, 1.23, 12.29], [-4.21, -0.32, 15.47], [-5.62, -1.09, 6.55], [-5.61, 3.24, 9.32], [-3.7, 4.5, 12.31], [-5.15, 2.83, 15.5], [-9.37, -1.09, 6.55], [-9.36, 3.24, 9.32], [-7.49, -2.04, 12.31], [-0.52, 6.08, 15.49], [-1.87, 5.41, 6.55], [-1.86, 3.24, 9.32], [-9.36, 1.22, 12.23], [-1.5, 2.86, 15.46], [-1.27, 2.87, 29.41], [-9.08, -2.0, 29.61], [-9.09, -2.0, 27.24], [-1.27, 2.87, 27.27], [-1.27, 2.87, 24.99], [-9.09, -2.0, 24.99], [-9.09, -2.0, 22.72], [-1.27, 2.87, 22.77], [-1.29, 2.87, 20.5], [-9.09, -2.0, 20.44], [-9.08, -1.99, 18.24], [-1.3, 2.87, 18.24], [-1.27, 6.12, 29.41], [-9.08, 1.25, 29.61], [-9.09, 1.25, 27.24], [-1.27, 6.12, 27.27], [-1.27, 6.12, 24.99], [-9.09, 1.25, 24.99], [-9.09, 1.25, 22.73], [-1.28, 6.12, 22.77], [-1.27, 6.12, 20.49], [-9.09, 1.24, 20.44], [-9.08, 1.23, 18.24], [-1.24, 6.11, 18.25], [-4.39, 2.87, 29.41], [-2.83, 1.25, 29.61], [-2.83, 1.25, 27.24], [-4.4, 2.87, 27.27], [-4.4, 2.87, 24.99], [-2.84, 1.25, 24.99], [-2.83, 1.25, 22.73], [-4.4, 2.87, 22.77], [-4.4, 2.88, 20.49], [-2.84, 1.25, 20.41], [-2.83, 1.25, 18.17], [-4.44, 2.87, 18.25], [-4.39, -0.38, 29.41], [-2.83, 4.49, 29.61], [-2.83, 4.49, 27.24], [-4.4, -0.38, 27.27], [-4.4, -0.38, 24.99], [-2.84, 4.49, 24.99], [-2.84, 4.49, 22.73], [-4.4, -0.38, 22.77], [-4.39, -0.38, 20.5], [-2.84, 4.5, 20.41], [-2.84, 4.5, 18.17], [-4.38, -0.38, 18.24], [-7.52, 2.87, 29.41], [-5.96, 1.25, 29.61], [-5.96, 1.25, 27.24], [-7.52, 2.87, 27.27], [-7.52, 2.87, 24.99], [-5.96, 1.25, 24.99], [-5.96, 1.25, 22.73], [-7.53, 2.87, 22.79], [-7.52, 2.87, 20.53], [-5.96, 1.24, 20.45], [-5.97, 1.24, 18.25], [-7.52, 2.88, 18.25], [-7.52, -0.38, 29.41], [-5.96, 4.49, 29.61], [-5.96, 4.49, 27.24], [-7.52, -0.38, 27.27], [-7.52, -0.38, 24.99], [-5.96, 4.49, 24.99], [-5.96, 4.49, 22.72], [-7.52, -0.37, 22.77], [-7.53, -0.38, 20.5], [-5.96, 4.5, 20.44], [-5.97, 4.51, 18.24], [-7.52, -0.38, 18.22]], "largest_force_eV_per_A": 0.065}, "run_times": ["structure search with the learned potential PET-MAD and D3 (92 atoms): 110 s on 16 vCPUs (AMD EPYC).", "r²SCAN+rVV10 relaxation of a slab in our DFT code, 2 runs (20 to 92 atoms): 145 to 3,843 s each on 16 vCPUs (AMD EPYC, Intel Xeon).", "r²SCAN+rVV10 single point of a slab in our DFT code, 2 runs (20 to 92 atoms): 35 to 1,714 s each on 16 vCPUs (AMD EPYC, Intel Xeon).", "r²SCAN+rVV10 relaxation of a slab in our DFT code (72 atoms): 96 s on 16 vCPUs (AMD EPYC).", "r²SCAN+rVV10 single point of a slab in our DFT code (72 atoms): 199 s on 16 vCPUs (Intel Xeon)."]}